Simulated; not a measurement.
{"formula": "BaSr8Au4", "space_group": "C2/m", "property": "magnetic ground state among collinear orders", "method": {"name": "r²SCAN", "program": "dft", "known_error": "On metals with no moment on V to Ni or in an f shell in our tests, it told rightly whether a magnet has a net moment or is an antiferromagnet in 4 of 7, gave moments to 7 of 18 that have no magnetic order, and made weak magnets' moments several times too large. Its competing phases and elements may have used any of our builds. Put on one zero, their energies agreed within 0.13 meV per atom in nine of ten, but about one magnetic run in fifty ended in another state."}, "notes": ["The moments are spins alone, and a site's is that within a sphere whose radius is about 0.4 of its atom's shortest bond.", "The values with spin–orbit coupling rest on a further run, with no atom moved and the spins started along c. All the others leave it out.", "The polarisation is averaged over about 0.1 eV.", "r²SCAN can give a metal moments that are too large, or that the real one lacks, and can choose the wrong order."], "caution": "Some of these results are doubtful; see the notes after them.", "structure": {"cell": {"a": 22.073, "b": 4.541, "c": 15.019, "beta": 130.46}, "sites": [["Ba", "2a", 0, 0, 0], ["Sr", "4i", 0.0384, 0, 0.7385], ["Sr", "4i", 0.2908, 0, 0.9276], ["Sr", "4i", 0.331, 0, 0.6565], ["Sr", "4i", 0.3666, 0, 0.4069], ["Au", "4i", 0.1451, 0, 0.4624], ["Au", "4i", 0.337, 0, 0.1744]], "relaxed_in": "r²SCAN", "starting_structure": "a calculated one from the Alexandria database"}, "values": {"magnetic_order": "ferromagnetic", "kind_of_order_is_decided_in_this_method": false, "net_moment_μB_per_formula_unit": 0.43, "magnetisation_T": 0.009, "site_moments_μB": {"Ba": 0.22}, "spin_polarisation_at_fermi_level_percent": 3, "with_spin_orbit": {"sizes_of_spin_moments_μB": {"Ba": 0.23}, "net_spin_moment_μB_per_formula_unit": 0.47}, "without_it_on_the_same_k_points": {"sizes_of_spin_moments_μB": {"Ba": 0.21}, "net_spin_moment_μB_per_formula_unit": 0.43}, "list_of_orders": [{"order": "spins opposed in all of the Ba–Ba pairs at 11.27 Å and all at 11.72 Å", "energy_meV_per_magnetic_atom": -6.4}, {"order": "spins opposed in none of the Ba–Ba pairs at 11.27 Å and all at 11.72 Å", "energy_meV_per_magnetic_atom": -2.3}, {"order": "spins opposed in all of the Ba–Ba pairs at 11.27 Å and none at 11.72 Å", "energy_meV_per_magnetic_atom": -0.5}, {"order": "parallel spins", "energy_meV_per_magnetic_atom": 0}]}, "ground_state": {"method": "r²SCAN", "program": "dft", "energy_above_hull_meV_per_atom": 24}, "notes_on_the_results": {"notes": ["By their coarse meshes of k-points, the list's energies can be several meV off.", "The magnetic order is undecided, since the lowest states are too close to rank with confidence. One of them has opposed spins and no net moment, and the values are for another.", "This is the lowest state found from six collinear starts. The list's distances and energies, per Ba, are from rougher runs with fewer k-points, on the structure relaxed from parallel spins. With the two compared states relaxed and with the full k-points, the best other state lies 1.1 meV per Ba higher. The list leaves out the state without moments, which lies at +41."]}}